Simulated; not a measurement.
{"formula": "MnPdAu", "space_group": "Cm", "property": "orbital make-up of the electronic states", "method": {"name": "r²SCAN, with Löwdin's projections of the states", "program": "our DFT code", "known_error": "In our tests on 61 crystals, our DFT code and VASP agreed within 0.05 eV on a centre and 1 point on a share nine times in ten, but another choice of orbitals often changes a share by 10 to 60% of itself, and typically moves a centre by 0.1 eV, or by 0.3 for an early metal's d and 0.7 for a metal's p."}, "notes": ["Our DFT code projects the states on free atoms' orbitals, made orthogonal by Löwdin's method, and our own script averages over energy, so counts and shares are approximate.", "A shell's centre is the mean energy of the middle 80% of its filled states, over all its element's atoms, and its marks are the means around their 10% and 90% points. Its count includes its share of the bonds, so a formally empty shell has one too.", "Energies are from the Fermi level, and states are counted down to −12 eV. A shell may have gaps between its marks, so its centre is a mean and needn't be a level. Weight in a distant band can pull a mark far out, and the centre too.", "Densities of states are of both spins, and are converged to about 5%, except beside narrow peaks and in dips. Those at the Fermi level are averaged over about 0.1 eV, so beside a steep edge they take in its tail.", "These states are calculated without spin–orbit coupling, which would split Au 5d.", "The remaining notes are on the crystal's structure and ground state.", "r²SCAN can give a metal moments that are too large, or that the real one lacks, and can choose the wrong order.", "r²SCAN's large moments on Mn made several metals' volumes over 5% too large in our tests."], "caution": "Some of these results are doubtful; see the notes after them.", "structure": {"cell": {"a": 9.162, "b": 3.708, "c": 2.917, "beta": 107.52}, "sites": [["Mn", "2a", 0, 0, 0], ["Pd", "2a", 0.3473, 0, 0.3452], ["Au", "2a", 0.6684, 0, 0.6693]], "relaxed_in": "r²SCAN", "starting_structure": "a calculated one from the Alexandria database"}, "values": {"filled_shells": {"Mn 3d": {"electrons_per_atom": 5.4, "centre_eV": -3.46, "lower_mark_eV": -5.4, "upper_mark_eV": -1.7}, "Pd 4d": {"electrons_per_atom": 9.4, "centre_eV": -2.91, "lower_mark_eV": -5.3, "upper_mark_eV": -1.5}, "Au 5d": {"electrons_per_atom": 9.7, "centre_eV": -4.83, "lower_mark_eV": -6.1, "upper_mark_eV": -2.4}}, "states_at_the_fermi_level_per_eV_per_atom": 0.31, "mean_states_per_eV_per_atom_in_ranges_from_the_fermi_level": {"−1.5 to 0 eV": 0.48, "−0.3 to 0 eV": 0.28, "0 to 0.3 eV": 0.34, "0 to 1.5 eV": 0.47}, "shares_at_the_fermi_level_percent": {"Mn 3d": 27, "Pd 4d": 15, "Au 5d": 6, "the rest": 53}, "states_at_the_fermi_level_per_eV_per_atom_of_its_element": {"Mn 3d": 0.25, "Pd 4d": 0.13, "Au 5d": 0.053}}, "ground_state": {"method": "r²SCAN", "program": "our DFT code", "energy_above_hull_meV_per_atom": 28, "magnetic_order": "antiferromagnetic"}, "notes_on_the_results": {"notes": ["Within 1.5 eV of the Fermi level the density of states, per eV and atom and averaged over about 0.1 eV, is highest (1.40) at the lower end of that range. Within 1.5 eV of the Fermi level it is lowest (0.27) at −0.15 eV.", "The rest of the states lies in shells that aren't named, such as most elements' outer s, or in no orbital, as between the atoms. At the Fermi level it is so large that the named shells are a poor description. Most metals' empty p shells aren't projected on, so their neighbours' counts and shares take in part of that weight.", "The remaining notes are on the crystal's structure and ground state.", "The crystal's relaxation began in space group I4mm with 3 atoms in the primitive cell, and didn't keep that symmetry.", "The pattern of the opposed spins is in doubt, since the order that was lowest in rougher runs seems to lack a change of structure by which the ground state gained.", "Against the structure on which the magnetic orders were first compared, the lowest one's relaxation strains the crystal by up to 13.5%."]}, "run_times": {"this_property": ["Our DFT code, r²SCAN single point with density of states (6 atoms, 700 k-points, 4,332-point k-mesh for the density of states, spin-polarised): 3.1 min on 16 vCPUs (AMD EPYC)."]}}